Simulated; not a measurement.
{"formula": "Sr3HfTi2O9", "space_group": "P-3m1", "property": "surface energy and band edges", "of": {"face": "(1 0 -1 0)", "termination": "half a plane of O, with SrTiO at 0.80 Å, 2 O at 1.60 Å and SrHfO at 2.43 Å beneath it as cut"}, "method": {"name": "r²SCAN on a slab, with HSE06 for the band edges that are marked so", "program": "dft", "known_error": "In our tests on ten faces, ionisation energies were on average 0.4 eV off in HSE06 and 0.8 in r²SCAN, and up to 1.1 and 1.7 too low (MgO), and seven faces' affinities 0.3 and 0.4 eV off on average, and up to 0.9 and 1.2; the surface energy is untested."}, "notes": ["The cut leaves half of one plane on each side, and a face that ends in a whole plane can have very different values.", "The cut breaks 25.8 Sr–O (2.76 to 2.88 Å) and 10.3 Ti–O (1.94 to 1.97 Å) bonds per nm², for the two new faces together.", "The slab is bare and stoichiometric. A learned potential (PET-OMat) chose its cut and starting positions, from which r²SCAN relaxed it, with its middle held. A reconstruction may have been missed.", "The values leave out spin–orbit coupling.", "The remaining notes are on the crystal's structure and ground state.", "The gap in r²SCAN is typically 20 to 30% too narrow, by our tests."], "caution": "Some of these results are doubtful; see the notes after them.", "structure": {"cell": {"a": 5.619, "c": 6.899}, "sites": [["Sr", "1a", 0, 0, 0], ["Sr", "2d", "1/3", "2/3", 0.3245], ["Hf", "1b", 0, 0, 0.5], ["Ti", "2d", "1/3", "2/3", 0.8375], ["O", "3e", 0.5, 0, 0], ["O", "6i", 0.171, 0.829, 0.674]], "relaxed_in": "r²SCAN", "starting_structure": "a calculated one from the Alexandria database", "slab": {"atoms": 75, "thickness_A": 24.3, "surface_cell": {"a": 5.62, "b": 6.9, "gamma": 90.0}}}, "values": {"surface_energy_J_per_m2": 1.14, "ionisation_energy_eV": 6.69, "electron_affinity_eV": 4.0, "ionisation_energy_hse06_eV": 7.45, "electron_affinity_hse06_eV": 3.65, "gap_at_face_eV": 2.69, "tensile_surface_stress_averaged_over_directions_N_per_m": 0.9, "outer_atoms_move_out_from_slab_middle_A": {"O": 0.31}}, "ground_state": {"method": "r²SCAN", "program": "dft", "energy_above_hull_meV_per_atom": 18, "magnetic_order": "none"}, "notes_on_the_results": {"notes": ["Relaxing moves O atoms by up to 1.4 Å, so the values are of a face that has rearranged, and may no longer end as it was cut."]}, "run_times": {"this_property": ["The learned potential PET-OMat, first guess at the structure, which DFT may not use (15 atoms): 10 s on 4 vCPUs (Intel Xeon).", "The learned potential PET-OMat, screening and relaxations of candidate slabs, 3 runs (at most 128 atoms): from 64 s (1 face) to 6.2 min (12 faces) on 16 vCPUs (Intel Xeon), summing to 8.7 min.", "r²SCAN relaxation in a fixed cell, 6 runs (cell with vacuum): from 21 s (45 atoms, 9 k-points, 6 steps) to 77 s (90 atoms, 6 k-points, 8 steps) on 16 vCPUs (AMD EPYC), summing to 4.7 min.", "r²SCAN single point, 9 runs (cell with vacuum): from 9 s (45 atoms, 9 k-points) to 47 s (75 atoms, 16 k-points) on 16 vCPUs (AMD EPYC), summing to 4.5 min.", "r²SCAN single point, 4 runs: from 11 s (15 atoms, 72 k-points) to 22 s (45 atoms, 6 k-points, cell with vacuum) on 4 vCPUs (AMD EPYC), summing to 66 s.", "r²SCAN single point with band energies, 3 runs (cell with vacuum): from 87 s (75 atoms, 12 k-points, bands at 22 k-points) to 2.0 min (90 atoms, 8 k-points, bands at 18 k-points) on 16 vCPUs (AMD EPYC), summing to 5.3 min.", "r²SCAN single point with band energies, 2 runs (15 atoms, bands at 1 k-point): 7 s (36 k-points) and 9 s (4×4×4 k-mesh) on 4 vCPUs (AMD EPYC).", "HSE06 single point with band energies (15 atoms, 4×4×4 k-mesh, bands at 1 k-point): 21 s on 16 vCPUs (AMD EPYC).", "HSE06 single point, 3 runs (cell with vacuum): from 82 s (45 atoms, 6 k-points) to 1.8 min (60 atoms, 6 k-points) on 16 vCPUs, summing to 4.8 min.", "Together these used 7.7 vCPU-hours.", "These runs were for 3 cuts of its faces together."]}}